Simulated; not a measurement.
{"series": "Loss of NH2 from MMe3(NH2) as a radical, in the gas", "what_changes": "the central atom, M", "about": "These values are gathered from the members' own records, and the series may have further members that aren't given here. A pair of members is compared in the methods that have both. The methods disagree on it if two put it in opposite orders, each by more than any stated margin, and it's otherwise too close to tell if one is within that margin. Signs are counted likewise. A percentage is null where the mean size is within the margin. Agreement between methods doesn't show that they're right.", "quantities": [{"quantity": "the reaction's enthalpy at 298 K, in kJ/mol", "methods_and_checks": ["Single points, in Gaussian bases, on PBE0-D3(BJ) structures, with shared vibrational and spin–orbit terms. CCSD(T) is in a triple-zeta basis, with MP2's correction to quadruple zeta. A member may never have been made. The check that follows covers only the members that are marked as within it. On 36 measured main-group bond enthalpies (nearly all to H, halogens or alkyls, and none of them to Ga or In), ωB97M-V is off by a mean of 10 kJ/mol (3.1%), and passes the marks that were set beforehand."], "members": [{"member": "SiMe3(NH2)", "ωB97M-V": 461.5, "PBE0-D3(BJ)": 434.2, "r²SCAN-D4": 425.0, "ωB97M(2)": 459.8, "CCSD(T)": 451.4}, {"member": "GeMe3(NH2)", "ωB97M-V": 370.5, "PBE0-D3(BJ)": 359.3, "r²SCAN-D4": 348.6, "ωB97M(2)": 378.6, "CCSD(T)": 373.7}, {"member": "SnMe3(NH2)", "ωB97M-V": 324.4, "PBE0-D3(BJ)": 312.5, "r²SCAN-D4": 301.5, "ωB97M(2)": 330.4, "CCSD(T)": 325.5}], "agreement": {"margin": 4.0, "all methods": {"on_each_member's_sign": {"agree": 3, "disagree": 0}, "on_each_pair's_order": {"agree": 3, "disagree": 0}}, "PBE0-D3(BJ) against ωB97M-V": {"on_each_member's_sign": {"agree": 3, "disagree": 0}, "on_each_pair's_order": {"agree": 3, "disagree": 0}, "mean_difference": -16.8, "mean_absolute_difference_as_percent_of_the_mean_size": 4.4, "mean_absolute_difference_in_changes_between_members_as_percent_of_their_mean_size": 11.7}, "r²SCAN-D4 against ωB97M-V": {"on_each_member's_sign": {"agree": 3, "disagree": 0}, "on_each_pair's_order": {"agree": 3, "disagree": 0}, "mean_difference": -27.1, "mean_absolute_difference_as_percent_of_the_mean_size": 7.0, "mean_absolute_difference_in_changes_between_members_as_percent_of_their_mean_size": 10.6}, "ωB97M(2) against ωB97M-V": {"on_each_member's_sign": {"agree": 3, "disagree": 0}, "on_each_pair's_order": {"agree": 3, "disagree": 0}, "mean_difference": 4.13, "mean_absolute_difference_as_percent_of_the_mean_size": 1.4, "mean_absolute_difference_in_changes_between_members_as_percent_of_their_mean_size": 7.1}, "CCSD(T) against ωB97M-V": {"on_each_member's_sign": {"agree": 3, "disagree": 0}, "on_each_pair's_order": {"agree": 3, "disagree": 0}, "mean_difference": -1.93, "mean_absolute_difference_as_percent_of_the_mean_size": 1.2, "mean_absolute_difference_in_changes_between_members_as_percent_of_their_mean_size": 9.7}}}, {"quantity": "the length of the bond that breaks, in Å", "methods_and_checks": ["Relaxed in PBE0-D3(BJ), in the DFT code. On 33 measured gas-phase bond lengths, PBE0-D3(BJ) is off by a mean of 0.009 Å (0.5%), and passes the marks that were set beforehand."], "members": [{"member": "SiMe3(NH2)", "PBE0-D3(BJ)": 1.732}, {"member": "GeMe3(NH2)", "PBE0-D3(BJ)": 1.85}, {"member": "SnMe3(NH2)", "PBE0-D3(BJ)": 2.046}]}]}